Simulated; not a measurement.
{"formula": "Y2Ru3Al", "space_group": "P6_3/mmc", "property": "electric field gradients and quadrupole couplings", "method": {"name": "r²SCAN", "program": "dft", "known_error": "In our tests on 74 crystals, none a known magnet or with a U, 83 quadrupole couplings lay typically 10% from the measured ones, but small ones can be far off, and in four salts with nearly degenerate d orbitals Fe's Mössbauer splittings were mostly 1.6 to 3 times too large."}, "notes": ["The gradients are for atoms at rest. Vzz is the tensor's principal value of largest size. A coupling is the size of eQVzz/h, for the isotope's tabulated quadrupole moment Q (Stone, IAEA, INDC(NDS)-0833, 2021).", "The gradients are those of the magnetic state, whose order, uneven filling of the orbitals or slight distortion can give a site a gradient or an asymmetry that the structure's symmetry forbids. Where it makes a site's atoms differ, the largest is given. An NQR line leaves out the hyperfine field of that order, which would split it.", "The remaining notes are on the crystal's structure and ground state.", "r²SCAN can give a metal moments that are too large, or that the real one lacks, and can choose the wrong order."], "caution": "Some of these results are doubtful; see the notes after them.", "structure": {"cell": {"a": 5.427, "c": 8.484}, "sites": [["Y", "4f", "1/3", "2/3", 0.0663], ["Ru", "6h", 0.8294, 0.6588, 0.25], ["Al", "2a", 0, 0, 0]], "relaxed_in": "r²SCAN", "starting_structure": "a calculated one from the Open Quantum Materials Database"}, "values": {"sites": {"Y": {"Vzz_1e21_V_per_m2": 0.67, "asymmetry": 0.0}, "Ru": {"Vzz_1e21_V_per_m2": -6.14, "asymmetry": 0.8, "isotope": "101Ru", "quadrupole_coupling_size_MHz": 68.3, "highest_NQR_line_MHz": 18.7}, "Al": {"Vzz_1e21_V_per_m2": -2.0, "asymmetry": 0.0, "Vzz_axis": "along c", "isotope": "27Al", "quadrupole_coupling_size_MHz": 7.09, "highest_NQR_line_MHz": 2.13}}}, "ground_state": {"method": "r²SCAN", "program": "dft", "energy_above_hull_meV_per_atom": 0, "magnetic_order": "ferromagnetic"}, "notes_on_the_results": {"notes": ["By Löwdin's projections, Al's p orbital along the axis of Vzz holds 0.80 electrons, and the two across it 0.76 each on average. These counts move charge from anions to cations, so they compare only between sites with like neighbours, and to about 0.03 electron. In our tests an imbalance of under 0.2 electron followed the gradient poorly.", "At Y and Ru, a coarser mesh of k-points may change the gradient by up to a quarter, or by 0.04 × 10²¹ V/m² where it is small.", "The remaining notes are on the crystal's structure and ground state.", "The ground state leaves out spin–orbit coupling, which is strong on Ru, and can change or remove the moments, and with them the order and any gap."]}, "run_times": {"this_property": ["r²SCAN single point with electric field gradients, 2 runs (12 atoms, spin-polarised): 22 s (486 k-points) and 28 s (1,152 k-points) on 16 vCPUs (AMD EPYC).", "r²SCAN single point (12 atoms, 486 k-points, spin-polarised): 24 s on 16 vCPUs (AMD EPYC).", "Together these used 20 vCPU-minutes."]}}